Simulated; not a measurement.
{"step": "P2* → 2 P*", "face": "tetragonal MoSi₂(112)", "about": "Part of a survey of atoms and small clusters of C, B, Si and P, some with N or O, which a precursor or co-reactant might leave in the thermal atomic layer deposition of MoSi2 on itself. The slab was cut from the crystal at rev-vdW-DF2's lattice (a = 3.215, c = 7.867 Å), and is 8.3 Å thick, with its lowest 57% of atoms held and Si outermost. In rev-vdW-DF2 it had the lowest surface energy of 19 endings of 9 low-index faces that aren't polar, each in its smallest cell, at chemical potentials midway between those of the film's equilibria with its two neighbouring solids. In rev-vdW-DF2's tests of this slab with Cl, CO and an adatom, a finer k-mesh than the energies' moved an energy of adsorption by up to 0.02 eV (1.8%), a wider cell (where the site was the same) by 0.03 eV (2.3%), and more held layers by 0.09 eV (7.4%), where the percentages are of those energies' mean size. Its outer atoms shift off their symmetric places, in patterns that lie within 0.02 eV a cell of one another. The film is taken to be this form of the crystal, though it may grow in another, or be amorphous.", "method": "Plane-wave PAW DFT in our DFT code. rev-vdW-DF2 made the structures and vibrations, from starts that learned potentials proposed, and r²SCAN+rVV10, optB88-vdW and RPBE are single points on those structures. optB88-vdW is close kin to rev-vdW-DF2, so their agreement shows little, and RPBE has no dispersion, so it binds large fragments too weakly. A star marks what is adsorbed. Each fragment is alone in its cell on a clean face, where a film that grows is crowded and rough. Energies are electronic, with no zero-point energy unless they say so. The slab is Mo24Si60, with its lowest 48 atoms held, in a cell of 1.24 nm² by 22.5 Å, with a dipole correction. Its k-mesh is 2×2 shifted for structures and 3×3 for energies, which are extrapolated from a Gaussian smearing of 0.2 eV. Each energy had a search for lower electronic states. rev-vdW-DF2's also tested for a magnet, and the other methods have spin only where it found one. Wavenumbers are with the slab held still, so by the reduced mass the stretch of a bond to one of its atoms is too low, by up to about half where that atom is much the lighter. Reactants and products are each at their lowest found, and apart, from runs that aren't among those timed here. Atoms count as bonded within 1.22 times the sum of their covalent radii plus 0.1 Å, and hollows of different stacking aren't told apart.", "search": "The learned potential PET-MAD began 18 scans and 40 guesses with the bonds half made, and refined the lowest, which it also tried at 24 other places. Another learned potential climbed from 32 copies of the lowest tops. DFT tried 1 of the lowest paths, and a lower one may exist. Moves between sites and conformers are taken to be faster than the step. One calculator jumped between all these structures, which is the likely cause of any warning on its trajectory's energy.", "known_errors": ["Against 15 barriers of small molecules on Ru, Rh, Ir and NiAl, derived from measurements (three are those of functionals that match molecular beams, one of them RPBE), the mean absolute error was 0.41 eV (46% of the mean size) in rev-vdW-DF2, 0.50 (55%) in r²SCAN+rVV10, 0.35 (39%) in optB88-vdW and 0.16 (18%) in RPBE. On average rev-vdW-DF2 put the 7 from the gas 0.56 eV (77%) too low, the 5 splittings on the surface 0.29 eV (31%) too low and the 3 recombinations 0.28 eV (22%) too high. In rev-vdW-DF2, 29 differences between them of over 0.2 eV (0.87 on average) were 58% off, and 86% had the right sign. So rev-vdW-DF2 missed our pass mark (0.2 eV and 25%, with differences under 50% off and 85% right in sign). RPBE met it. Trends between faces are barely tested. No measured case had a halogen, a precursor or a large ligand, or was on Mo or a silicide.", "No measured case had B, Si, P, a bare cluster or a C–C scission, and the error in an energy of formation grows with each atom.", "A random 162 steps were searched again on PET-MAD alone, about three times as hard and from another seed. In rev-vdW-DF2 its top was over 0.1 eV lower (about 14% of a typical barrier) in 24, and that much higher in 11. Only 10 of the lower ones were converged saddles that lead to the products, and those were at most 0.5 eV lower.", "As a test of the program alone, VASP made r²SCAN+rVV10 single points on the same structures for 1099 steps of smaller fragments without spin. Its barriers differed from our DFT code's by a mean 0.004 eV (0.6% of their mean size), and by at most 0.03."], "outcome": "The top is a saddle that was converged on DFT's forces, with a negative curvature along its mode. DFT relaxations from its two sides gave the structures before and after it. Those could stop at 0.05 eV/Å, so either may be a shelf and no true minimum.", "top_above_the_reactants_eV": {"rev-vdW-DF2": 0.36, "r²SCAN+rVV10": 0.45, "optB88-vdW": 0.39, "RPBE": 0.4, "range": "0.09 eV, 23% of their mean size (0.09 eV without RPBE)"}, "reaction_energy_eV": {"rev-vdW-DF2": -0.23, "r²SCAN+rVV10": -0.27, "optB88-vdW": -0.26, "RPBE": -0.25, "range": "0.04 eV, 16% of their mean size (0.04 eV without RPBE)", "signs": "agree"}, "rates": {"about": "By transition-state theory, at kT/h over the highest in free energy of the top and the two sides, with no tunnelling, diffusion or count of equivalent paths. Where two fragments meet, a constant is per site, and is to be multiplied by both coverages. The adsorbate's atoms vibrate harmonically on a rigid slab, with imaginary modes and those under 50 cm⁻¹ raised to that, which understates the entropy of what is loosely bound.", "°C": [200, 300, 400], "forward": {"rev-vdW-DF2_zero_point_change_to_the_top_eV": -0.02, "rev-vdW-DF2_prefactor_over_the_top_at_300_°C_per_s": "4.6e+12", "log10_rate_constant_per_s": {"rev-vdW-DF2": [9.0, 9.7, 10.1], "r²SCAN+rVV10": [8.0, 8.8, 9.4], "optB88-vdW": [8.6, 9.4, 9.9], "RPBE": [8.5, 9.3, 9.8], "range": [1.0, 0.9, 0.7], "range_without_RPBE": [1.0, 0.9, 0.7]}}, "backward": {"rev-vdW-DF2_zero_point_change_to_the_top_eV": -0.02, "rev-vdW-DF2_prefactor_over_the_top_at_300_°C_per_s": "6.0e+12", "log10_rate_constant_per_s": {"rev-vdW-DF2": [6.7, 7.8, 8.6], "r²SCAN+rVV10": [5.3, 6.6, 7.6], "optB88-vdW": [6.0, 7.2, 8.0], "RPBE": [6.1, 7.3, 8.1], "range": [1.4, 1.2, 1.0], "range_without_RPBE": [1.4, 1.2, 1.0]}}}, "in_rev-vdW-DF2": {"apart": {"P2*": "P to 1 Mo and 1 Si; P to 1 Mo and 2 Si", "P*": "P to 1 Mo and 2 Si"}, "along_the_path": {"before": {"eV_against_the_top_on_the_structures_mesh": -0.36, "parting_P1–P2_Å": 2.23, "bonded": "P to 1 Mo and 1 Si; P to 1 Mo and 2 Si"}, "top": {"eV_against_the_top_on_the_structures_mesh": 0.0, "parting_P1–P2_Å": 2.78, "bonded": "P to 1 Mo and 3 Si; P to 1 Mo and 2 Si"}, "after": {"eV_against_the_top_on_the_structures_mesh": -0.07, "parting_P1–P2_Å": 3.19, "bonded": "P to 1 Mo and 4 Si; P to 1 Mo and 2 Si"}}, "at_the_top": {"bonds_to_the_slab_Å": {"P1–Si(s)": [2.2, 2.84, 2.86], "P1–Mo(s)": [2.59], "P2–Si(s)": [2.25, 2.26], "P2–Mo(s)": [2.65]}, "own_bonds_Å": {"P1–P2": 2.78}, "bader_charge_e": -1.6, "bader_charges_e": {"P1": -0.64, "P2": -0.95}, "work_function_eV": {"clean": 4.58, "with_it": 4.7}, "d_band_centre_of_the_bonded_atoms_when_clean_eV": -0.28, "largest_move_of_a_slab_atom_Å": 0.68, "wavenumbers_cm-1": "129i 196 199 276 320 347", "structure_Å": "P1 0.00 0.00 0.91; P2 -0.06 2.76 1.20; Si(s) 0.77 -0.81 -1.72; Mo(s) 0.01 1.56 -1.16; Si(s) -0.90 -2.34 -0.43; Si(s) -1.99 0.32 0.03; Si(s) -0.93 4.08 -0.40; Si(s) 1.92 3.05 0.13"}}, "doubts": ["Some of these results are doubtful; see the notes after them."], "notes_on_the_results": {"doubts": ["P2* moves distant atoms of the slab by up to 0.49 Å, so its energy may include a change of the face itself.", "P* moves distant atoms of the slab by up to 0.44 Å, so its energy may include a change of the face itself.", "The top moves distant atoms of the slab by up to 0.51 Å, so its energy may include a change of the face itself."]}, "run_times": ["a search for a fragment's poses with the learned potential PET-MAD (86 atoms): 175 s on 16 vCPUs (AMD EPYC).", "a search for a step's saddles with the learned potential PET-MAD (86 atoms): 410 s on 16 vCPUs (AMD EPYC).", "rev-vdW-DF2 search for a saddle and its ends in our DFT code, with the learned potential PET-MAD choosing the steps (86 atoms): 166 s on 16 vCPUs (AMD EPYC).", "rev-vdW-DF2 relaxation of a slab in our DFT code (84 atoms): 23 s on 16 vCPUs (AMD EPYC).", "rev-vdW-DF2 single point on a slab in our DFT code, with a search for lower electronic states, 3 runs (84 to 86 atoms): 14 to 152 s each on 16 vCPUs (AMD EPYC).", "r²SCAN+rVV10 single point on a slab in our DFT code, with a search for lower electronic states, 2 runs (84 to 86 atoms): 67 to 115 s each on 16 vCPUs (AMD EPYC).", "optB88-vdW single point on a slab in our DFT code, with a search for lower electronic states, 2 runs (84 to 86 atoms): 36 to 93 s each on 16 vCPUs (AMD EPYC, Intel Xeon).", "RPBE single point on a slab in our DFT code, with a search for lower electronic states, 2 runs (84 to 86 atoms): 15 to 22 s each on 16 vCPUs (AMD EPYC).", "searches for saddles and their ends with a learned potential, and not DFT (86 atoms): 24 s on one shared H100.", "rev-vdW-DF2 force constants of an adsorbate by finite differences in our DFT code (86 atoms): 87 s on 16 vCPUs (AMD EPYC)."]}